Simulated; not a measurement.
{"formula": "GdFe(CN)6·4H2O", "space_group": "Cmcm", "property": "Mössbauer parameters", "of": {"nucleus": "155Gd"}, "method": {"name": "r²SCAN+rVV10", "program": "dft", "known_error": "In our tests its isomer shifts missed 17 measured ones by 0.02 mm/s on average, of a range of 0.7."}, "notes": ["The parameters are for atoms at rest. Velocities are for the γ ray of 86.5 keV. The coupling is eQVzz, for the ground level's tabulated quadrupole moment Q of +1270 mb (Stone, IAEA, INDC(NDS)-0833, 2021).", "The isomer shift is against a source in SmPd₃, from the density at the nucleus by a straight line that is fitted to the measured shifts of 17 sites. Thirteen of those sites are in closely related silicides, and none is in an oxide. In our tests on three metals, Vzz was 0.4 to 1.6 times the measured one.", "Spin–orbit coupling is left out, which can move the gradients at and beside Gd. In our tests it moved some heavy elements' by next to nothing, and Bi's in Bi₂Se₃ by over half.", "The gradients are those of the magnetic state, whose order, uneven filling of the orbitals or slight distortion can give a site a gradient or an asymmetry that the structure's symmetry forbids.", "Where the asymmetry is near 1, the signs and Vzz's axis say little.", "The remaining notes are on the crystal's structure and ground state.", "Without a U, the gap in r²SCAN+rVV10 of a compound with moments on an open d shell can be several times too narrow.", "r²SCAN+rVV10 can choose the wrong magnetic order, or give one to a crystal that really has none."], "caution": "The crystal's structure or ground state is in some doubt; see the notes after the results.", "values": {"sites": {"Gd": {"isomer_shift_mm_per_s": 0.55, "quadrupole_coupling_mm_per_s": 3.42, "Vzz_1e21_V_per_m2": 7.76, "asymmetry": 0.84, "Vzz_axis": "along b"}}}, "structure": {"cell": {"a": 7.389, "b": 12.643, "c": 13.378}, "sites": [["Gd", "4c", 0, 0.3209, 0.25], ["Fe", "4a", 0, 0, 0], ["C", "8f", 0, 0.1386, 0.0538], ["C", "16h", 0.1853, 0.0456, 0.5887], ["O", "8f", 0, 0.3471, 0.6028], ["O", "8g", 0.245, 0.7081, 0.25], ["N", "8f", 0, 0.2232, 0.088], ["N", "16h", 0.1995, 0.4253, 0.1409], ["H", "8f", 0, 0.3159, 0.5362], ["H", "8f", 0, 0.423, 0.5938], ["H", "16h", 0.1719, 0.3091, 0.6912]], "relaxed_in": "r²SCAN+rVV10", "starting_structure": "a measured one from the Crystallography Open Database"}, "ground_state": {"method": "r²SCAN+rVV10", "program": "dft", "energy_above_hull_meV_per_atom": 260, "magnetic_order": "ferrimagnetic", "kind_of_order_is_decided_in_this_method": false}, "notes_on_the_results": {"notes": ["No hyperfine field is given, since in our tests at Eu and Gd its contact part was 3 to 8 times the whole measured field.", "The remaining notes are on the crystal's structure and ground state.", "The magnetic order is undecided, since the lowest states are too close to rank with confidence.", "The gap depends on the order: in r²SCAN+rVV10 and on the same k-points, another state, with opposed spins and no net moment, has a gap that is 0.11 eV wider."]}, "run_times": {"this_property": ["r²SCAN+rVV10 single point with electric field gradients (52 atoms, 64 k-points, spin-polarised): 2.0 min on 16 vCPUs (AMD EPYC)."]}}